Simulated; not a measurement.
{"material": "amorphous Ti₆₁Ta₃₉ oxide", "family": "optical oxide films and glasses", "design": {"base": "Ta", "second": "Ti", "second_percent": 61, "third": null, "third_percent": 0, "fourth": null, "fourth_percent": 0}, "nominal_atomic_percent": {"O": 68.7, "Ta": 12.21, "Ti": 19.09}, "method": "One cell of this glass, which learned potentials quenched from the melt and DFT then relaxed. One cell's values scatter about the glass's. Springs kept the hot anions from pairing. So fast a quench leaves more disorder than a real glass has, and the composition may really crystallise or unmix. VASP then calculated the cells in r²SCAN+rVV10 at one k-point, without spin. A cell counts as relaxed if no force is over 0.15 eV/Å. A learned potential proposes how the ions follow a strain or a field, and directions in which it slides are pinned. That can leave one cell's modulus a fifth too high. The moduli are Voigt's averages, an upper bound. Neighbours are counted within 1.32 times the cation's usual distance to its three nearest anions, and their means are over the cations. The mean bond length averages each kind of bond's median. The formation energy is from the elements' crystals and molecules, whose runs had their own cutoff and k-meshes, with no correction. The electrons' responses are plain r²SCAN's. The spectrum is of independent electrons on a finer mesh, with the empty bands raised by HSE06's shift. Tauc's line is fitted where α is 30,000 to 200,000 per cm, and no gap is given where it ends well below the cells' lowest transitions. The index is at 633 nm, from ε∞ in a finite field, with that spectrum's dispersion.", "check_against_measurements": {"summary": "Against measurements on dense films and bulk glasses of oxides and oxynitrides, this method's mean error, and its root-mean-square error in a change, were: density 1% low and 5% (45 cases); Young's modulus 18% low and 21% (29 cases); index 1% high and 3% (34 cases); dielectric constant κ 3% low and 37% (76 cases); Tauc gap 13% low and 23% (31 cases, and 1 with no value). Over amorphous materials of all sorts, they were 1% high and 2% for 50 bond lengths, and 1% high and 13% for 53 coordination numbers. No formation energy or thermal conductivity was compared.", "properties": {"density": {"bar": "met", "least_change_taken_as_resolved": "12%"}, "Young's modulus": {"bar": "missed, with an error in a change of 21% (23% among films), against a bar of 11% and 64% for predicting no change", "least_change_taken_as_resolved": "26%"}, "refractive index": {"bar": "missed, with an error in a change of 4.1% among films, against a bar of 3.5% and 19% for predicting no change", "least_change_taken_as_resolved": "7%"}, "dielectric constant κ": {"bar": "missed, with an error in a change of 37% (45% among films), against a bar of 15% and 90% for predicting no change", "least_change_taken_as_resolved": "57%"}, "Tauc gap": {"bar": "missed, with an error in a change of 23%, against a bar of 9% and 39% for predicting no change", "least_change_taken_as_resolved": "26%"}, "mean bond length": {"bar": "missed, with an error in a change of 2.7% among films, against a bar of 2% and 22% for predicting no change", "least_change_taken_as_resolved": "4%"}, "mean coordination number": {"bar": "missed, with an error in a change of 13% (15% among films), against a bar of 10% and 69% for predicting no change", "least_change_taken_as_resolved": "17%"}}}, "atoms_in_the_cell": {"O": 68, "Ta": 12, "Ti": 19}, "density_g_per_cm3": 5.848, "youngs_modulus_gpa": 130.801, "mean_coordination": 5.774, "mean_bond_length_angstrom": 1.967, "formation_energy_ev_per_atom": -3.183, "static_dielectric_constant": 28.517, "refractive_index": 2.34, "tauc_gap_ev": 4.017, "bulk_modulus_gpa": 104.552, "shear_modulus_gpa": 50.64, "electronic_dielectric_constant": 5.183, "hse06_gap_between_levels_at_gamma_ev": 4.114, "failures": [], "structure_from_the_learned_potential": {"cubic_cell_side_angstrom": 10.583, "positions_angstrom": {"O": [[4.006, 4.525, 3.454], [3.72, 3.654, 8.852], [4.475, 10.034, 9.336], [0.072, 2.228, 6.4], [3.095, 6.479, 4.941], [8.382, 6.486, 6.729], [2.616, 10.202, 0.351], [5.123, 7.061, 2.692], [0.827, 4.965, 5.5], [8.189, 0.917, 5.4], [1.83, 0.249, 8.359], [5.606, 1.606, 9.809], [9.541, 6.421, 4.263], [2.775, 1.893, 10.075], [7.258, 10.041, 9.037], [9.481, 0.816, 8.239], [4.824, 6.096, 9.236], [5.236, 9.757, 4.106], [3.068, 8.619, 7.35], [8.503, 8.817, 5.708], [1.086, 0.653, 2.951], [2.878, 9.794, 4.606], [8.117, 1.435, 0.123], [4.6, 1.748, 4.341], [0.19, 0.123, 0.212], [0.393, 7.369, 7.366], [0.027, 2.426, 1.056], [3.253, 5.25, 0.708], [5.513, 10.122, 1.398], [6.126, 4.862, 0.966], [1.523, 7.93, 9.689], [1.041, 5.481, 10.28], [3.289, 1.012, 2.111], [7.68, 3.887, 9.615], [4.477, 4.658, 5.899], [2.29, 2.916, 4.086], [10.168, 5.218, 8.27], [0.906, 7.991, 5.109], [7.89, 6.716, 1.934], [0.024, 10.538, 4.981], [2.742, 5.933, 7.513], [5.753, 9.996, 6.56], [10.405, 7.321, 0.798], [6.208, 7.792, 0.244], [9.46, 8.684, 9.088], [10.001, 9.0, 3.14], [4.354, 1.318, 7.33], [8.443, 6.476, 9.474], [9.321, 4.589, 2.393], [5.061, 2.457, 1.367], [1.317, 5.702, 2.633], [10.332, 2.996, 3.921], [6.272, 4.881, 7.574], [1.145, 3.183, 8.76], [7.537, 3.063, 2.008], [2.32, 3.473, 6.671], [8.881, 0.885, 2.844], [2.284, 3.121, 1.486], [6.633, 5.092, 3.958], [6.53, 7.803, 8.072], [8.879, 3.691, 6.962], [7.581, 9.027, 3.179], [3.504, 7.661, 0.582], [1.835, 8.273, 2.323], [5.768, 7.277, 5.419], [8.351, 9.207, 0.607], [7.026, 1.795, 7.642], [2.407, 1.112, 6.003]], "Ta": [[4.944, 6.39, 0.449], [4.344, 0.649, 0.505], [6.798, 2.8, 0.25], [1.827, 6.755, 1.057], [1.277, 9.289, 3.746], [0.955, 1.647, 4.791], [4.251, 0.32, 5.415], [10.428, 6.912, 9.247], [9.188, 10.575, 9.896], [8.012, 5.045, 8.036], [2.674, 9.376, 9.123], [2.636, 2.019, 7.959]], "Ti": [[4.352, 5.001, 7.789], [1.513, 1.189, 1.159], [8.772, 10.273, 4.136], [10.581, 5.055, 3.688], [9.018, 8.094, 1.86], [2.822, 4.547, 5.093], [7.477, 8.197, 9.582], [3.804, 2.77, 2.79], [6.761, 8.342, 6.398], [9.394, 2.576, 2.308], [9.681, 7.396, 5.818], [8.688, 1.763, 6.884], [2.217, 7.296, 6.448], [7.449, 5.03, 2.374], [2.291, 3.858, 10.389], [5.84, 8.881, 2.734], [5.069, 6.001, 4.264], [0.424, 3.965, 7.165], [5.964, 0.497, 8.217]]}}, "structure_relaxed_by_dft": {"cubic_cell_side_angstrom": 10.578, "positions_angstrom": {"O": [[3.983, 4.542, 3.45], [3.676, 3.655, 8.879], [4.523, 10.046, 9.381], [0.081, 2.194, 6.407], [3.099, 6.482, 4.941], [8.437, 6.411, 6.706], [2.628, 10.209, 0.392], [5.053, 7.081, 2.627], [0.814, 4.973, 5.513], [8.201, 0.886, 5.403], [1.916, 0.169, 8.407], [5.614, 1.642, 9.812], [9.529, 6.45, 4.224], [2.768, 1.887, 10.105], [7.257, 10.049, 9.01], [9.491, 0.774, 8.24], [4.847, 6.044, 9.228], [5.246, 9.76, 4.133], [3.103, 8.546, 7.422], [8.483, 8.791, 5.697], [1.11, 0.646, 2.975], [2.893, 9.76, 4.631], [8.13, 1.442, 0.136], [4.594, 1.766, 4.356], [0.189, 0.111, 0.246], [0.399, 7.346, 7.372], [0.064, 2.44, 1.06], [3.245, 5.333, 0.737], [5.524, 10.13, 1.431], [6.133, 4.865, 0.94], [1.433, 7.94, 9.74], [1.052, 5.465, 10.252], [3.287, 1.033, 2.125], [7.71, 3.871, 9.61], [4.475, 4.645, 5.887], [2.295, 2.919, 4.104], [10.162, 5.184, 8.286], [0.921, 7.96, 5.097], [7.818, 6.745, 1.952], [0.052, 10.499, 4.986], [2.738, 5.884, 7.48], [5.717, 10.028, 6.581], [10.346, 7.265, 0.789], [6.192, 7.813, 0.186], [9.421, 8.655, 9.073], [10.02, 8.988, 3.112], [4.349, 1.363, 7.352], [8.4, 6.449, 9.451], [9.307, 4.606, 2.381], [5.066, 2.465, 1.381], [1.28, 5.727, 2.593], [10.335, 3.013, 3.916], [6.264, 4.829, 7.551], [1.137, 3.157, 8.77], [7.532, 3.064, 2.032], [2.306, 3.447, 6.684], [8.924, 0.904, 2.854], [2.317, 3.17, 1.496], [6.593, 5.116, 3.943], [6.559, 7.786, 7.982], [8.902, 3.658, 6.95], [7.591, 9.062, 3.178], [3.494, 7.739, 0.337], [1.885, 8.276, 2.287], [5.755, 7.313, 5.346], [8.338, 9.192, 0.596], [7.037, 1.812, 7.625], [2.395, 1.093, 6.012]], "Ta": [[4.951, 6.411, 0.445], [4.365, 0.669, 0.521], [6.792, 2.829, 0.276], [1.825, 6.811, 0.998], [1.296, 9.267, 3.752], [0.94, 1.649, 4.773], [4.234, 0.348, 5.435], [10.373, 6.888, 9.245], [9.168, 10.574, 9.923], [8.006, 5.003, 8.021], [2.758, 9.276, 9.225], [2.597, 1.964, 7.987]], "Ti": [[4.355, 4.965, 7.787], [1.524, 1.182, 1.157], [8.797, 10.261, 4.133], [10.578, 5.079, 3.666], [8.998, 8.086, 1.856], [2.806, 4.54, 5.129], [7.463, 8.192, 9.515], [3.781, 2.793, 2.791], [6.714, 8.411, 6.333], [9.395, 2.591, 2.293], [9.675, 7.371, 5.811], [8.705, 1.732, 6.893], [2.207, 7.291, 6.471], [7.437, 5.044, 2.386], [2.275, 3.876, 10.381], [5.841, 8.888, 2.76], [5.006, 6.023, 4.238], [0.413, 3.95, 7.159], [5.957, 0.543, 8.23]]}}, "run_times": ["melt and quench on the learned potential PET-MAD-S 1.6 (99 atoms): 8,583 s on 4 vCPUs (AMD EPYC).", "r²SCAN+rVV10 relaxation in VASP, 6 runs (99 atoms): 560 to 6,851 s each on 16 vCPUs (AMD EPYC, Intel Xeon).", "r²SCAN response to a field in VASP, 4 runs (99 atoms): 986 to 2,156 s each on 16 vCPUs (AMD EPYC, Intel Xeon).", "r²SCAN+rVV10 force constants in VASP, 4 runs (99 atoms): 623 to 2,097 s each on 16 vCPUs (AMD EPYC, Intel Xeon).", "r²SCAN+rVV10 elastic constants in VASP, 6 runs (99 atoms): 1,019 to 1,983 s each on 16 vCPUs (AMD EPYC, Intel Xeon).", "HSE06 levels in VASP, 4 runs (99 atoms): 167 to 314 s each on 16 vCPUs (AMD EPYC, Intel Xeon).", "r²SCAN optical spectrum in VASP, 4 runs (99 atoms): 565 to 1,116 s each on 16 vCPUs (AMD EPYC, Intel Xeon).", "melt and quench on the learned potential PET-MAD-S 1.6 (with VASP's single points, to correct its pressure), 5 runs (99 atoms): 10,974 to 11,655 s each on 4 vCPUs (AMD EPYC)."]}